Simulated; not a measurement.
{"formula": "Y2HfNi9", "space_group": "R-3m", "property": "relaxed structure and formation energy", "method": {"name": "r²SCAN", "program": "dft", "known_error": "On magnetic metals in our tests, it missed measured formation enthalpies by 0.08 eV per atom and volumes by 2% on average. Its competing phases and elements may have used any of our builds. Put on one zero, their energies agreed within 0.13 meV per atom in nine of ten, but about one magnetic run in fifty ended in another state."}, "notes": ["A learned potential took the relaxation's first steps, and DFT finished it. No distortion of lower symmetry was looked for, except any that an order of spins or orbitals brings, so the crystal may be unstable against one.", "The values with spin–orbit coupling rest on a further run, with no atom moved and the spins started along c. All the others leave it out.", "The hull is built from a list of measured and predicted phases of these elements, in the same method. Most of those were relaxed by a learned potential and then loosely by DFT, which in a few left the potential's cell as it was.", "In our tests the cohesive energies of 22 transition metals missed by 0.4 eV per atom on average, and a compound carries its elements' errors in proportion.", "The states at the Fermi level are averaged over about 0.1 eV.", "A label such as Ni1 counts that element's sites, in the structure's order.", "The formation energy is relative to hcp Y (ferromagnetic in r²SCAN, unlike the real metal; the moments lower that metal by about 40 meV per Y atom), hcp Hf and ferromagnetic fcc Ni.", "Our list of phases has no other structure of this formula, so none was compared."], "caution": "Some of these results are doubtful; see the notes after them.", "structure": {"cell": {"a": 4.845, "c": 24.175}, "sites": [["Y", "6c", 0, 0, 0.137], ["Hf", "3a", 0, 0, 0], ["Ni", "3b", 0, 0, 0.5], ["Ni", "6c", 0, 0, 0.3335], ["Ni", "18h", 0.1662, 0.8338, 0.2534]], "relaxed_in": "r²SCAN", "before_relaxation": {"source": "a calculated one from the Alexandria database", "space_group": "R-3m", "cell": {"a": 4.885, "c": 24.451}, "sites": [["Y", "6c", 0, 0, 0.1372], ["Hf", "3a", 0, 0, 0], ["Ni", "3b", 0, 0, 0.5], ["Ni", "6c", 0, 0, 0.3333], ["Ni", "18h", 0.1665, 0.8335, 0.2528]]}}, "values": {"formation_energy_eV_per_atom": -0.325, "energy_above_hull_meV_per_atom": 74, "cohesive_energy_eV_per_atom": 5.03, "band_gap_eV": 0.0, "states_at_fermi_level_per_eV_per_atom": 0.85, "unenhanced_sommerfeld_coefficient_mJ_per_K2_per_mol_of_atoms": 1.99, "density_g_per_cm3": 8.97, "volume_Å3_per_atom": 13.65, "magnetic_order": "ferromagnetic", "kind_of_order_is_decided_in_this_method": false, "net_moment_μB_per_formula_unit": 1.66, "formation_energy_with_spin_orbit_eV_per_atom": -0.325, "band_gap_with_spin_orbit_eV": 0.0, "states_at_fermi_level_with_spin_orbit_per_eV_per_atom": 0.87, "dimensions_of_bonding": 3, "is_polar": false, "nearest_neighbours_Å": {"Ni–Ni": 2.39, "Y–Ni": 2.79, "Hf–Ni": 2.8}, "neighbours": {"Y": "12 Ni (6 at 2.79, 3 at 2.89 and 3 at 3.14 Å), 3 Y at 3.14 Å and 1 Hf at 3.31 Å", "Hf": "18 Ni (6 at 2.80 and 12 at 3.10 Å) and 2 Y at 3.31 Å", "Ni1": "6 Ni at 2.52 Å and 6 Y at 2.89 Å [icosahedron]", "Ni2": "9 Ni (6 at 2.39 and 3 at 2.80 Å) and 3 Hf at 2.80 Å", "Ni3": "7 Ni at 2.39 to 2.52 Å, 3 Y (2 at 2.79 and 1 at 3.14 Å) and 2 Hf at 3.10 Å [icosahedron]"}, "lowest_mixture_of_other_formulas": [{"formula": "YNi3", "space_group": "R-3m", "share_of_atoms": 0.667, "formation_energy_eV_per_atom": -0.349, "structure_is_from": "the Materials Project"}, {"formula": "HfNi3", "space_group": "R-3m", "share_of_atoms": 0.333, "formation_energy_eV_per_atom": -0.498, "structure_is_from": "the Materials Project"}], "energy_above_that_mixture_meV_per_atom": 74}, "notes_on_the_results": {"notes": ["The magnetic order is undecided, since the lowest states are too close to rank with confidence. DFT often gives a metal weak moments that the real one lacks, so this one's may not be real."]}, "run_times": {"relaxation_and_ground_state": ["The learned potential PET-OMat, first guess at the structure, which DFT may not use (12 atoms): 10 s on 4 vCPUs (AMD EPYC).", "r²SCAN single point, 7 runs (12 atoms): from 15 s (242 k-points, light settings) to 1.8 min (242 k-points, spin-polarised, light settings) on 4 vCPUs (Intel Xeon), summing to 5.7 min.", "r²SCAN single point, 6 runs (spin-polarised): from 8 s (12 atoms, 500 k-points) to 56 s (24 atoms, 289 k-points) on 16 vCPUs, summing to 2.5 min.", "r²SCAN relaxation, 3 runs: from 5 s (12 atoms, 256 k-points, 5 steps) to 2.4 min (24 atoms, 289 k-points, spin-polarised, 4 steps) on 16 vCPUs, summing to 2.8 min.", "r²SCAN single point with band energies (12 atoms, 578 k-points, bands at 154 k-points, spin-polarised): 58 s on 16 vCPUs (Intel Xeon).", "r²SCAN single point with density of states (12 atoms, 108 k-points, 864-point k-mesh for the density of states, spin-polarised): 21 s on 16 vCPUs (Intel Xeon).", "r²SCAN+SOC single point with density of states (12 atoms, 108 k-points, 864-point k-mesh for the density of states): 20 s on 16 vCPUs (AMD EPYC).", "Together these used 2.2 vCPU-hours."]}}